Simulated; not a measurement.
{"series": "Wet etching of [B(OH)₂F–OSiH₃]⁻, with 3 further water molecules", "what_changes": "the etchant", "about": "These values are gathered from the members' own records, and the series may have further members that aren't given here. A pair of members is compared in the methods that have both. The methods disagree on it if two put it in opposite orders, each by more than any stated margin, and it's otherwise too close to tell if one is within that margin. Signs are counted likewise. A percentage is null where the mean size is within the margin. Agreement between methods doesn't show that they're right.", "quantities": [{"quantity": "the free-energy barrier at 25 °C, in kJ/mol, as the largest rise from the separate reactants, their complex or an intermediate", "methods_and_checks": ["Each cluster is a free molecule, whose name gives the bond that breaks after a dash, or as atoms 1 and 2 of its SMILES, and one step's rate isn't a film's etch rate. The functionals' values are def2-TZVPD single points by PySCF 2.15.1, in SMD water unless another continuum is named, on B3LYP-D4's structures, which a learned potential proposed, and with B3LYP-D4's vibrations. Any CCSD(T) is Psi4 1.11's DLPNO, with MP2's correction to the basis limit and ωB97M-V's solvation. The separate reactants are the cluster alone, and the etchant with its waters, each at 1 mol/L but for water, which is pure. Every method's barrier is along the path whose top is the lowest found by ωB97M-V, though it may start from a minimum beside that path, and every method's highest free energy is on that same path, which needn't be the lowest by the other methods. These calculations missed their check against measurements. ωB97M-V's barriers are 13 kJ/mol (17%) off on average for molecules in water, and order 49 of 53 clearly different pairs rightly, but its differences are about as far off as the measured ones are large. Against films' etch rates it's 27 kJ/mol (30%) off for Si, Ge and their compounds, and 44 (54%) too low for metals' oxides. It orders only 24 of 35 clear pairs of films rightly, and wrongly makes nitride faster than silica in dilute HF, and Ge slower than Si in H₂O₂.", {"for": ["OH⁻", "H₃O⁺ (hydrolysis)", "water, helped by H₃PO₄"], "about": "Water's own path also runs in such a bath, so a barrier above water's doesn't mean that this etchant slows the step."}], "members": [{"member": "water", "note": "Dissociative.", "ωB97M-V": 64.5, "PBE0-D3(BJ)": 58.7, "r²SCAN-D4": 49.5, "LC-ωPBE-D3(BJ)": 72.1, "CCSD(T)": 67.9, "ωB97M-V in C-PCM": 55.3}, {"member": "OH⁻", "note": "Dissociative. Its record lists a doubt.", "ωB97M-V": 79.9, "PBE0-D3(BJ)": 74.2, "r²SCAN-D4": 63.8, "LC-ωPBE-D3(BJ)": 90.8, "CCSD(T)": 83.4, "ωB97M-V in C-PCM": 74.0}, {"member": "H₃O⁺ (hydrolysis)", "note": "Dissociative.", "ωB97M-V": 32.5, "PBE0-D3(BJ)": 35.6, "r²SCAN-D4": 35.2, "LC-ωPBE-D3(BJ)": 38.2, "CCSD(T)": 34.1, "ωB97M-V in C-PCM": 30.0}, {"member": "H₃PO₄", "note": "Dissociative.", "ωB97M-V": 32.5, "PBE0-D3(BJ)": 36.5, "r²SCAN-D4": 34.2, "LC-ωPBE-D3(BJ)": 39.4, "ωB97M-V in C-PCM": 35.0}, {"member": "water, helped by H₃PO₄", "note": "Dissociative.", "ωB97M-V": 25.9, "PBE0-D3(BJ)": 32.9, "r²SCAN-D4": 26.7, "LC-ωPBE-D3(BJ)": 34.1, "ωB97M-V in C-PCM": 27.1}], "agreement": {"margin": 4.0, "all methods": {"on_each_member's_sign": {"agree": 5, "disagree": 0}, "on_each_pair's_order": {"agree": 7, "disagree": 0, "too_close_to_tell": 3}}, "PBE0-D3(BJ) against ωB97M-V": {"on_each_member's_sign": {"agree": 5, "disagree": 0}, "on_each_pair's_order": {"agree": 7, "disagree": 0, "too_close_to_tell": 3}, "mean_difference": 0.52, "mean_absolute_difference_as_percent_of_the_mean_size": 10.9, "mean_absolute_difference_in_changes_between_members_as_percent_of_their_mean_size": 25.2}, "r²SCAN-D4 against ωB97M-V": {"on_each_member's_sign": {"agree": 5, "disagree": 0}, "on_each_pair's_order": {"agree": 9, "disagree": 0, "too_close_to_tell": 1}, "mean_difference": -5.18, "mean_absolute_difference_as_percent_of_the_mean_size": 15.4, "mean_absolute_difference_in_changes_between_members_as_percent_of_their_mean_size": 38.8}, "LC-ωPBE-D3(BJ) against ωB97M-V": {"on_each_member's_sign": {"agree": 5, "disagree": 0}, "on_each_pair's_order": {"agree": 9, "disagree": 0, "too_close_to_tell": 1}, "mean_difference": 7.86, "mean_absolute_difference_as_percent_of_the_mean_size": 16.7, "mean_absolute_difference_in_changes_between_members_as_percent_of_their_mean_size": 8.4}, "ωB97M-V in C-PCM against ωB97M-V": {"on_each_member's_sign": {"agree": 5, "disagree": 0}, "on_each_pair's_order": {"agree": 8, "disagree": 0, "too_close_to_tell": 2}, "mean_difference": -2.78, "mean_absolute_difference_as_percent_of_the_mean_size": 9.1, "mean_absolute_difference_in_changes_between_members_as_percent_of_their_mean_size": 21.8}, "CCSD(T) against ωB97M-V": {"on_each_member's_sign": {"agree": 3, "disagree": 0}, "on_each_pair's_order": {"agree": 3, "disagree": 0}, "mean_difference": 2.83, "mean_absolute_difference_as_percent_of_the_mean_size": 4.8, "mean_absolute_difference_in_changes_between_members_as_percent_of_their_mean_size": 4.0}}}, {"quantity": "the path's highest free energy above the separate reactants at 25 °C, in kJ/mol", "methods_and_checks": ["Each cluster is a free molecule, whose name gives the bond that breaks after a dash, or as atoms 1 and 2 of its SMILES, and one step's rate isn't a film's etch rate. The functionals' values are def2-TZVPD single points by PySCF 2.15.1, in SMD water unless another continuum is named, on B3LYP-D4's structures, which a learned potential proposed, and with B3LYP-D4's vibrations. Any CCSD(T) is Psi4 1.11's DLPNO, with MP2's correction to the basis limit and ωB97M-V's solvation. The separate reactants are the cluster alone, and the etchant with its waters, each at 1 mol/L but for water, which is pure. Every method's barrier is along the path whose top is the lowest found by ωB97M-V, though it may start from a minimum beside that path, and every method's highest free energy is on that same path, which needn't be the lowest by the other methods. These calculations missed their check against measurements. ωB97M-V's barriers are 13 kJ/mol (17%) off on average for molecules in water, and order 49 of 53 clearly different pairs rightly, but its differences are about as far off as the measured ones are large. Against films' etch rates it's 27 kJ/mol (30%) off for Si, Ge and their compounds, and 44 (54%) too low for metals' oxides. It orders only 24 of 35 clear pairs of films rightly, and wrongly makes nitride faster than silica in dilute HF, and Ge slower than Si in H₂O₂.", {"for": ["OH⁻", "H₃O⁺ (hydrolysis)", "water, helped by H₃PO₄"], "about": "Water's own path also runs in such a bath, so a barrier above water's doesn't mean that this etchant slows the step."}], "members": [{"member": "water", "ωB97M-V": 64.5, "PBE0-D3(BJ)": 58.7, "r²SCAN-D4": 49.5, "LC-ωPBE-D3(BJ)": 72.1, "CCSD(T)": 67.9, "ωB97M-V in C-PCM": 54.7}, {"member": "OH⁻", "ωB97M-V": 79.9, "PBE0-D3(BJ)": 74.2, "r²SCAN-D4": 63.8, "LC-ωPBE-D3(BJ)": 90.8, "CCSD(T)": 83.4, "ωB97M-V in C-PCM": 74.0}, {"member": "H₃O⁺ (hydrolysis)", "ωB97M-V": 23.1, "PBE0-D3(BJ)": 21.4, "r²SCAN-D4": 20.1, "LC-ωPBE-D3(BJ)": 32.4, "CCSD(T)": 22.7, "ωB97M-V in C-PCM": -0.4}, {"member": "H₃PO₄", "ωB97M-V": 32.2, "PBE0-D3(BJ)": 26.9, "r²SCAN-D4": 22.7, "LC-ωPBE-D3(BJ)": 38.3, "ωB97M-V in C-PCM": 25.7}, {"member": "water, helped by H₃PO₄", "ωB97M-V": 25.1, "PBE0-D3(BJ)": 21.5, "r²SCAN-D4": 16.3, "LC-ωPBE-D3(BJ)": 34.1, "ωB97M-V in C-PCM": 15.9}], "agreement": {"margin": 4.0, "all methods": {"on_each_member's_sign": {"agree": 4, "disagree": 0, "too_close_to_tell": 1}, "on_each_pair's_order": {"agree": 8, "disagree": 0, "too_close_to_tell": 2}}, "PBE0-D3(BJ) against ωB97M-V": {"on_each_member's_sign": {"agree": 5, "disagree": 0}, "on_each_pair's_order": {"agree": 9, "disagree": 0, "too_close_to_tell": 1}, "mean_difference": -4.42, "mean_absolute_difference_as_percent_of_the_mean_size": 9.8, "mean_absolute_difference_in_changes_between_members_as_percent_of_their_mean_size": 6.7}, "r²SCAN-D4 against ωB97M-V": {"on_each_member's_sign": {"agree": 5, "disagree": 0}, "on_each_pair's_order": {"agree": 8, "disagree": 0, "too_close_to_tell": 2}, "mean_difference": -10.5, "mean_absolute_difference_as_percent_of_the_mean_size": 23.3, "mean_absolute_difference_in_changes_between_members_as_percent_of_their_mean_size": 21.2}, "LC-ωPBE-D3(BJ) against ωB97M-V": {"on_each_member's_sign": {"agree": 5, "disagree": 0}, "on_each_pair's_order": {"agree": 9, "disagree": 0, "too_close_to_tell": 1}, "mean_difference": 8.58, "mean_absolute_difference_as_percent_of_the_mean_size": 19.1, "mean_absolute_difference_in_changes_between_members_as_percent_of_their_mean_size": 7.4}, "ωB97M-V in C-PCM against ωB97M-V": {"on_each_member's_sign": {"agree": 4, "disagree": 0, "too_close_to_tell": 1}, "on_each_pair's_order": {"agree": 9, "disagree": 0, "too_close_to_tell": 1}, "mean_difference": -11.0, "mean_absolute_difference_as_percent_of_the_mean_size": 24.4, "mean_absolute_difference_in_changes_between_members_as_percent_of_their_mean_size": 25.2}, "CCSD(T) against ωB97M-V": {"on_each_member's_sign": {"agree": 3, "disagree": 0}, "on_each_pair's_order": {"agree": 3, "disagree": 0}, "mean_difference": 2.17, "mean_absolute_difference_as_percent_of_the_mean_size": 4.4, "mean_absolute_difference_in_changes_between_members_as_percent_of_their_mean_size": 6.9}}}, {"quantity": "the free energy of the whole reaction with the neutral reagent, between separate molecules with no explicit water at 25 °C, in kJ/mol", "methods_and_checks": ["Each cluster is a free molecule, whose name gives the bond that breaks after a dash, or as atoms 1 and 2 of its SMILES, and one step's rate isn't a film's etch rate. The functionals' values are def2-TZVPD single points by PySCF 2.15.1, in SMD water unless another continuum is named, on B3LYP-D4's structures, which a learned potential proposed, and with B3LYP-D4's vibrations. Any CCSD(T) is Psi4 1.11's DLPNO, with MP2's correction to the basis limit and ωB97M-V's solvation. The separate reactants are the cluster alone, and the etchant with its waters, each at 1 mol/L but for water, which is pure.", "Against eight measured equilibria, ωB97M-V's net reactions are 28 kJ/mol (109%) too favourable for the four in which HF replaces a borate's OH, and 6 (47%) off on average for the rest."], "members": [{"member": "water", "ωB97M-V": 6.8, "PBE0-D3(BJ)": 5.8, "r²SCAN-D4": 7.7, "LC-ωPBE-D3(BJ)": 6.5, "CCSD(T)": 7.3, "ωB97M-V in C-PCM": 9.4}, {"member": "H₃PO₄", "ωB97M-V": -32.7, "PBE0-D3(BJ)": -35.4, "r²SCAN-D4": -34.2, "LC-ωPBE-D3(BJ)": -33.0, "CCSD(T)": -34.9, "ωB97M-V in C-PCM": -45.8}], "agreement": {"margin": 4.0, "all methods": {"on_each_member's_sign": {"agree": 2, "disagree": 0}, "on_each_pair's_order": {"agree": 1, "disagree": 0}}, "PBE0-D3(BJ) against ωB97M-V": {"on_each_member's_sign": {"agree": 2, "disagree": 0}, "on_each_pair's_order": {"agree": 1, "disagree": 0}, "mean_difference": -1.85, "mean_absolute_difference_as_percent_of_the_mean_size": 9.4, "mean_absolute_difference_in_changes_between_members_as_percent_of_their_mean_size": 4.3}, "r²SCAN-D4 against ωB97M-V": {"on_each_member's_sign": {"agree": 2, "disagree": 0}, "on_each_pair's_order": {"agree": 1, "disagree": 0}, "mean_difference": -0.3, "mean_absolute_difference_as_percent_of_the_mean_size": 6.1, "mean_absolute_difference_in_changes_between_members_as_percent_of_their_mean_size": 6.1}, "LC-ωPBE-D3(BJ) against ωB97M-V": {"on_each_member's_sign": {"agree": 2, "disagree": 0}, "on_each_pair's_order": {"agree": 1, "disagree": 0}, "mean_difference": -0.3, "mean_absolute_difference_as_percent_of_the_mean_size": 1.5, "mean_absolute_difference_in_changes_between_members_as_percent_of_their_mean_size": 0.0}, "CCSD(T) against ωB97M-V": {"on_each_member's_sign": {"agree": 2, "disagree": 0}, "on_each_pair's_order": {"agree": 1, "disagree": 0}, "mean_difference": -0.85, "mean_absolute_difference_as_percent_of_the_mean_size": 6.8, "mean_absolute_difference_in_changes_between_members_as_percent_of_their_mean_size": 6.8}, "ωB97M-V in C-PCM against ωB97M-V": {"on_each_member's_sign": {"agree": 2, "disagree": 0}, "on_each_pair's_order": {"agree": 1, "disagree": 0}, "mean_difference": -5.25, "mean_absolute_difference_as_percent_of_the_mean_size": 39.7, "mean_absolute_difference_in_changes_between_members_as_percent_of_their_mean_size": 39.7}}}]}